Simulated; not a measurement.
{"formula": "AgGaS2", "space_group": "I-42d", "property": "relaxed structure and ground state", "method": {"name": "PBEsol", "program": "VASP 6.6.1", "in_general": "The crystal is relaxed with density functional theory in VASP, a plane-wave PAW code, using PBEsol, a GGA functional, with spin. DFT starts from a learned potential's guess (PET-MAD or PET-OMat) where that lies near the starting structure, and from the starting structure too where the guess goes far. A few collinear magnetic orders are tried wherever a moment survives, and the relaxation keeps the starting symmetry unless such an order lowers it. All this is at 0 K, for perfectly ordered crystals, without zero-point energy, spin–orbit coupling, a Hubbard U or long-range dispersion forces. VASP gives the energies, forces and stresses, and our own optimiser moves the atoms and the cell, with the stress corrected for the finite cutoff."}, "values": {"volume_Å3_per_atom": 20.99, "density_g_per_cm3": 4.78, "formation_energy_eV_per_atom": -0.515, "band_gap_eV": 0.93, "least_direct_gap_eV": 0.93, "magnetic_order": "none"}, "structure": {"cell": {"a": 5.654, "c": 10.505}, "sites": [["Ag", "4a", 0, 0, 0], ["Ga", "4b", 0, 0, 0.5], ["S", "8d", 0.2818, 0.25, 0.125]], "relaxed_in": "PBEsol", "starting_structure": "a measured one from the Crystallography Open Database", "before_relaxation": {"space_group": "I-42d", "cell": {"a": 5.743, "c": 10.26}, "sites": [["Ag", "4a", 0, 0, 0], ["Ga", "4b", 0, 0, 0.5], ["S", "8d", 0.28, 0.25, 0.125]]}}, "measured": ["Measured at an unlisted temperature: a = 5.743 Å and c = 10.260 Å (Hahn et al., Zeitschrift für anorganische und allgemeine Chemie, 1953; COD 1509348). The relaxed volume is 0.8% smaller. In the measured cell, the relaxed fractional coordinates put every atom within 0.01 Å of its measured place."], "notes_on_the_results": {"notes": ["Relaxed AgGaS₂: space group I-42d, 8 atoms in the primitive cell, 20.99 Å³ per atom, 4.78 g/cm³", "Neighbours: Ag has 4 S at 2.50 Å [AgS₄ tetrahedron, angles 106 to 117°]. Ga has 4 S at 2.29 Å [GaS₄ tetrahedron]. S has 2 Ga at 2.29 Å and 2 Ag at 2.50 Å. The shortest Ag–Ag distance is 3.86 Å, Ag–Ga 3.86 Å and Ga–Ga 3.86 Å.", "Formation energy: −0.515 eV per atom, from fcc Ag (space group Fm-3m), α-Ga (space group Cmce) and orthorhombic S₈ (space group Fddd).", "Magnetism: no moments survive from a start with parallel spins.", "Band gap (PBEsol): 0.93 eV, direct, at Γ."]}, "run_times": {"this_calculation": ["VASP, PBEsol single point, 3 runs (8 atoms): from 20 s (32 k-points, spin-polarised, light settings) to 42 s (128 k-points) on 16 vCPUs (AMD EPYC), summing to 95 s.", "The learned potential PET-OMat, finite-difference Hessian to precondition DFT's relaxation (8 atoms): 13 s on 4 vCPUs (AMD EPYC).", "VASP, PBEsol relaxation (8 atoms, 75 k-points, 4 steps): 55 s on 16 vCPUs (AMD EPYC).", "VASP, PBEsol single point with band energies (8 atoms, 147 k-points, bands at 93 k-points): 72 s on 16 vCPUs (AMD EPYC).", "Together these used 60 vCPU-minutes."]}}